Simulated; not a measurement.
{"formula": "SiO2", "space_group": "R-3", "property": "spin–orbit splittings at the band edges", "method": {"name": "r²SCAN with spin–orbit coupling", "program": "dft", "known_error": "In our tests on 11 semiconductors with no atom heavier than tellurium, r²SCAN's split-off energies were typically 5% under the measured ones (in Carrier and Wei, arXiv:cond-mat/0403409), while its gaps are usually too narrow, and its spin splittings have had only one test against measurement (Sakano et al., arXiv:1205.3005)."}, "notes": ["The bands, and so the gap, were made self-consistent with spin–orbit coupling, with no atom moved.", "The crystal has an inversion, which with time reversal keeps every level twofold, so no band's spins are split.", "Coordinates of k are in the reciprocal axes of the conventional cell.", "The remaining notes are on the crystal's structure and ground state.", "The gap in r²SCAN is typically 20 to 30% too narrow, by our tests."], "caution": "The crystal's structure or ground state is in some doubt; see the notes after the results.", "values": {"r²SCAN_gap_without_the_coupling_eV": 6.44, "r²SCAN_gap_with_the_coupling_eV": 6.44, "valence_top_at": "zone-boundary point k = (0, 1, 0.5)", "conduction_bottom_at": "Γ", "valence_spin_splitting_meV": 0, "valence_spin_splitting_coefficient_α_eV_Å": 0, "conduction_spin_splitting_meV": 0, "conduction_spin_splitting_coefficient_α_eV_Å": 0}, "measured": ["Measured on SiO2 (amorphous, fused silica): band gap 9.0 eV (298 K).", "Measured on SiO2 (phase not stated): band gap 9.0 eV (300 K).", "Measured on SiO2 (amorphous, fused silica): band gap 8.9 eV."], "structure": {"cell": {"a": 12.51, "c": 7.118}, "sites": [["Si", "18f", 0.0186, 0.2512, 0.036], ["O", "18f", 0.022, 0.7268, 0.7597], ["O", "18f", 0.0946, 0.8673, 0.0637]], "relaxed_in": "r²SCAN", "starting_structure": "a calculated one from the Materials Project"}, "ground_state": {"method": "r²SCAN", "program": "dft", "energy_above_hull_meV_per_atom": 16, "magnetic_order": "none"}, "notes_on_the_results": {"notes": ["Without the coupling, neither edge is a threefold level that lies clear of the other bands, so no split-off energy is given.", "The remaining notes are on the crystal's structure and ground state.", "The crystal lies 16 meV per atom above another structure of this formula, a measured one (COD 9005017) in space group P3_221."]}, "run_times": {"this_property": ["r²SCAN+SOC single point with band energies (18 atoms, 28 k-points, with a search for the band edges over many further k-points): 19 s on 16 vCPUs (AMD EPYC)."]}}